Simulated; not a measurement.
{"formula": "CaBr2", "space_group": "Pnnm", "property": "relaxed structure and ground state", "method": {"name": "PBE", "program": "VASP 6.6.1", "in_general": "The crystal is relaxed with density functional theory in VASP, a plane-wave PAW code, using PBE, a GGA functional, with spin. DFT starts from a learned potential's guess (PET-MAD or PET-OMat) where that lies near the starting structure, and from the starting structure too where the guess goes far. A few collinear magnetic orders are tried wherever a moment survives, and the relaxation keeps the starting symmetry unless such an order lowers it. All this is at 0 K, for perfectly ordered crystals, without zero-point energy, spin–orbit coupling, a Hubbard U or long-range dispersion forces. VASP gives the energies, forces and stresses, and our own optimiser moves the atoms and the cell, with the stress corrected for the finite cutoff."}, "values": {"volume_Å3_per_atom": 34.05, "density_g_per_cm3": 3.25, "formation_energy_eV_per_atom": -2.049, "band_gap_eV": 4.57, "least_direct_gap_eV": 4.57, "magnetic_order": "none"}, "structure": {"cell": {"a": 6.689, "b": 6.975, "c": 4.379}, "sites": [["Ca", "2a", 0, 0, 0], ["Br", "4g", 0.2729, 0.3309, 0]], "relaxed_in": "PBE", "starting_structure": "a measured one from the Crystallography Open Database", "before_relaxation": {"space_group": "Pnnm", "cell": {"a": 6.584, "b": 6.871, "c": 4.342}, "sites": [["Ca", "2a", 0, 0, 0], ["Br", "4g", 0.275, 0.325, 0]]}}, "measured": ["Measured at an unlisted temperature: a = 6.584 Å, b = 6.871 Å and c = 4.342 Å (Brackett et al., Journal of Inorganic and Nuclear Chemistry 25, 1295, 1963; COD 4031227). The relaxed volume is 4.0% larger. In the measured cell, the relaxed fractional coordinates put every atom within 0.05 Å of its measured place."], "notes_on_the_results": {"notes": ["Relaxed CaBr₂: space group Pnnm, 6 atoms in the primitive cell, 34.05 Å³ per atom, 3.25 g/cm³", "Neighbours: Ca has 6 Br (4 at 2.91 and 2 at 2.94 Å) [CaBr₆ octahedron, angles 83 to 97°]. Br has 3 Ca (2 at 2.91 and 1 at 2.94 Å).", "Formation energy: −2.049 eV per atom, from fcc Ca (space group Fm-3m) and solid Br₂ (space group Cmce).", "Magnetism: no moments survive from a start with parallel spins.", "Band gap (PBE): 4.57 eV, direct, at Γ."]}, "run_times": {"this_calculation": ["VASP, PBE single point, 2 runs (6 atoms): 21 s (90 k-points) and 26 s (24 k-points, spin-polarised, light settings) on 16 vCPUs.", "The learned potential PET-OMat, finite-difference Hessian to precondition DFT's relaxation (6 atoms): 9 s on 4 vCPUs (AMD EPYC).", "VASP, PBE relaxation (6 atoms, 24 k-points, 3 steps): 23 s on 16 vCPUs (Intel Xeon).", "VASP, PBE single point with band energies (6 atoms, 48 k-points, bands at 88 k-points): 47 s on 16 vCPUs (AMD EPYC).", "Together these used 32 vCPU-minutes."]}}